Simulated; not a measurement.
{"formula": "Sc8C3O3N", "space_group": "R-3m", "property": "relaxed structure and formation energy", "method": {"name": "r²SCAN", "program": "dft", "known_error": "On compounds other than oxides and halides in our tests, it missed measured formation enthalpies by 0.06 eV per atom and volumes by 1.6% on average. Its competing phases and elements may have used any of our builds. Put on one zero, their energies agreed within 0.13 meV per atom in nine of ten, but about one magnetic run in fifty ended in another state."}, "notes": ["A learned potential took the relaxation's first steps, and DFT finished it. No distortion of lower symmetry was looked for, except any that an order of spins or orbitals brings, so the crystal may be unstable against one.", "The hull is built from a list of measured and predicted phases of these elements, in the same method. Most of those were relaxed by a learned potential and then loosely by DFT, which in a few left the potential's cell as it was.", "In our tests the cohesive energies of 22 transition metals missed by 0.4 eV per atom on average, and a compound carries its elements' errors in proportion.", "The states at the Fermi level are averaged over about 0.1 eV.", "A label such as Sc1 counts that element's sites, in the structure's order.", "The formation energy is relative to hcp Sc (ferromagnetic in r²SCAN, unlike the real metal; the moments lower that metal by about 40 meV per Sc atom), graphite, O₂ molecules and N₂ molecules.", "Our list of phases has no other structure of this formula, so none was compared."], "structure": {"cell": {"a": 6.473, "c": 15.752}, "sites": [["Sc", "6c", 0, 0, 0.2467], ["Sc", "18h", 0.1645, 0.8355, 0.579], ["C", "9d", 0.5, 0, 0.5], ["O", "9e", 0.5, 0, 0], ["N", "3b", 0, 0, 0.5]], "relaxed_in": "r²SCAN", "before_relaxation": {"source": "a calculated one from the Alexandria database", "space_group": "R-3m", "cell": {"a": 6.497, "c": 15.852}, "sites": [["Sc", "6c", 0, 0, 0.2467], ["Sc", "18h", 0.1647, 0.8353, 0.5789], ["C", "9d", 0.5, 0, 0.5], ["O", "9e", 0.5, 0, 0], ["N", "3b", 0, 0, 0.5]]}}, "values": {"formation_energy_eV_per_atom": -1.998, "energy_above_hull_meV_per_atom": 17, "cohesive_energy_eV_per_atom": 6.56, "band_gap_eV": 0.0, "states_at_fermi_level_per_eV_per_atom": 0.19, "unenhanced_sommerfeld_coefficient_mJ_per_K2_per_mol_of_atoms": 0.46, "density_g_per_cm3": 3.99, "volume_Å3_per_atom": 12.7, "magnetic_order": "none", "dimensions_of_bonding": 3, "is_polar": false, "nearest_neighbours_Å": {"Sc–N": 2.23, "Sc–C": 2.25, "Sc–O": 2.31}, "neighbours": {"Sc1": "3 C at 2.25 Å and 3 O at 2.31 Å [ScC₃O₃ octahedron]", "Sc2": "1 N at 2.23 Å, 2 C at 2.26 Å, 2 O at 2.31 Å and 12 Sc at 3.10 to 3.35 Å", "C": "6 Sc (2 at 2.25 and 4 at 2.26 Å)", "O": "6 Sc at 2.31 Å", "N": "6 Sc at 2.23 Å"}, "lowest_mixture_of_other_formulas": [{"formula": "Sc6C2O3N", "space_group": "C2/m", "share_of_atoms": 0.8, "formation_energy_eV_per_atom": -2.374, "structure_is_from": "Alexandria"}, {"formula": "Sc2C", "space_group": "R-3m", "share_of_atoms": 0.2, "formation_energy_eV_per_atom": -0.579, "structure_is_by_analogy": true}], "energy_above_that_mixture_meV_per_atom": 17}, "notes_on_the_results": {"notes": ["Through its 3 C and 3 O, Sc1 shares edges with 12 Sc, and corners with 6 Sc (Sc–C/O–Sc 180°). Through its 2 C, 2 O and 1 N, Sc2 shares edges with 8 Sc, and corners with 9 Sc (Sc–C/O/N–Sc 93 to 180°).", "No lower state came from starting with parallel spins."]}, "run_times": {"relaxation_and_ground_state": ["The learned potential PET-MAD, first guess at the structure, which DFT may not use (15 atoms): 12 s on 4 vCPUs (Intel Xeon).", "r²SCAN single point, 4 runs (15 atoms): from 10 s (4×4×4 k-mesh, spin-polarised) to 16 s (6×6×6 k-mesh, spin-polarised, light settings) on 4 vCPUs (AMD EPYC), summing to 51 s.", "r²SCAN single point (15 atoms, 8×8×8 k-mesh): 8 s on 16 vCPUs (AMD EPYC).", "r²SCAN relaxation (15 atoms, 6×6×6 k-mesh, 6 steps): 9 s on 16 vCPUs (AMD EPYC).", "r²SCAN single point with band energies (15 atoms, 6×6×6 k-mesh, bands at 116 k-points): 7 s on 16 vCPUs (AMD EPYC).", "Together these used 11 vCPU-minutes."]}}